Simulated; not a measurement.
{"formula": "PbS", "space_group": "Fm-3m", "property": "an insulator's quasiparticle gap, with spin–orbit coupling", "method": {"name": "G₀W₀ with spin–orbit coupling, starting from the crystal as relaxed in r²SCAN+rVV10", "program": "dft", "run_in": "G₀W₀ with spin–orbit coupling", "as_run": ["G₀W₀ from r²SCAN, by the DFT code, on the structure that r²SCAN+rVV10 relaxed in the DFT code, with the screening's full dependence on frequency and without phonons. Each band edge is then moved as spin–orbit coupling moves it in r²SCAN."], "by_quantity": ["band gap, least direct gap: G₀W₀ from r²SCAN, plus r²SCAN's shift by spin–orbit coupling"], "in_general": "One step of many-body perturbation theory corrects the band edges, usually r²SCAN's. With elements beyond Ni, each then moves as spin–orbit coupling moves it in r²SCAN. Excitons and phonons are left out. On 23 heavy-atom crystals it missed measured gaps by 0.2 eV on average and 0.9 at worst, mostly too wide. Beyond those, CsF's was 0.8 too narrow. Copper's filled d levels make gaps about 1 eV too narrow, probably partly because our basis is incomplete. The DFT code calculates the quasiparticle levels, and r²SCAN's with and without the coupling. Our own scripts extrapolate the first in plane waves and k-points, interpolate them onto the crystal's denser bands, and add the coupling's effect.", "caveats": ["No parameter was fitted to measurement, but r²SCAN is G₀W₀'s usual start here because it came nearest to measured gaps in tests, which may have included this crystal."]}, "notes": ["G₀W₀ from r²SCAN, by the DFT code, on the structure that r²SCAN+rVV10 relaxed in the DFT code, with the screening's full dependence on frequency and without phonons. Each band edge is then moved as spin–orbit coupling moves it in r²SCAN."], "values": {"band_gap_by_G₀W₀_plus_r²SCAN's_shift_by_spin–orbit_coupling_in_eV": 0.42, "least_direct_gap_by_G₀W₀_plus_r²SCAN's_shift_by_spin–orbit_coupling_in_eV": 0.42, "excess_of_the_least_direct_gap_over_the_band_gap_by_G₀W₀_plus_r²SCAN's_shift_by_spin–orbit_coupling_in_eV": 0}, "structure": {"cell": {"a": 5.941}, "sites": [["Pb", "4a", 0, 0, 0], ["S", "4b", 0.5, 0.5, 0.5]], "relaxed_in": "r²SCAN+rVV10", "starting_structure": "a measured one from the Crystallography Open Database"}, "notes_on_the_results": {"notes": ["Band gap in G₀W₀, with spin–orbit coupling: 0.42 eV, direct, at L. Without the coupling the band gap is 0.92 eV. The steps and the error that follow are of that gap.", "In r²SCAN without rVV10, G₀W₀'s two edge states lie 0.63 eV apart. With bare exact exchange in place of r²SCAN's exchange and correlation they would lie 4.7 eV apart, so screening takes back 3.8 eV. The quasiparticles' weights Z are 0.77 at the top and 0.79 at the bottom.", "Convergence: 512 k-points, with the screening and the empty bands cut off at 100 eV, give an unconverged 0.69 eV. Extrapolating the mesh, from 128 and 512 points, changes that by +0.02 eV. Extrapolating the basis, by runs with harder PAW files and cutoffs of up to 600 eV on a coarser mesh, changes it by +0.21 eV. The numerical error is about ±0.06 eV, mostly from the basis.", "With the coupling, r²SCAN's least direct gap is 0.13 eV. Its bands are taken not to be inverted, since the states on the gap's two sides don't exchange their weights on the elements."], "on_the_method": {"caveats": ["The numerical error is about ±0.06 eV, mostly from the basis."], "uncertainty_of_the_calculation": {"band gap": "0.06 eV"}}}, "run_times": {"this_calculation": ["G₀W₀@r²SCAN quasiparticle energies with their ground state, 6 runs (2 atoms): from 2 s (2×2×2 k-mesh, 129 bands, 100 eV screening cutoff) to 2.7 min (2×2×2 k-mesh, 1,764 bands, 600 eV screening cutoff) on 4 vCPUs (Intel Xeon), summing to 5.8 min.", "r²SCAN+rVV10 single point with band energies (2 atoms, 432 k-points, bands at 25 k-points): 2 s on 4 vCPUs (Intel Xeon).", "r²SCAN single point, 2 runs (2 atoms): 1 s (9×9×9 k-mesh) and 2 s (6×6×6 k-mesh) on 4 vCPUs (Intel Xeon).", "r²SCAN single point with band energies, 3 runs (2 atoms): from 1 s (432 k-points, bands at 12 k-points) to 6 s (7×7×7 k-mesh, bands at 6 k-points) on 4 vCPUs (Intel Xeon), summing to 12 s.", "r²SCAN+SOC single point with band energies, 2 runs (2 atoms, 7×7×7 k-mesh): 4 s (bands at 6 k-points) and 17 s (with a search for the band edges over many further k-points) on 4 vCPUs (Intel Xeon).", "Together these used 26 vCPU-minutes."]}}